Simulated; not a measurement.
{"property": "adsorption energy", "adsorbate": "Br2", "adsorbate_name": "bromine", "adsorbate_formula": "Br2", "surface": "bare Cu(111)", "series": ["Adsorption of the halogens on bare Cu(111), changing the halogen", "Adsorption of Br2 on the close-packed faces of bare metals, changing the metal", "Adsorption of Br2 on the metals, nitrides and oxides that meet in selective deposition, changing the surface"], "definition": "The energy of the slab with one adsorbate, less those of the relaxed clean slab and the free adsorbate, so that a negative one means binding. It has no zero-point, thermal or spin–orbit term.", "method": "Plane-wave PAW DFT, with a dipole correction and Gaussian smearing of 0.2 eV, extrapolated to none. r²SCAN+rVV10 relaxed the slabs at a cutoff of 570 eV with a shifted 2×2 mesh, and their energies are single points with a shifted 4×4 mesh. rev-vdW-DF2, vdW-DF2 and RPBE each relaxed the lowest structure and its references again, with no search of its own (so a looser form may be lower in it) and with the slab scaled to its own lattice, at 510 eV (570 for vdW-DF2). The free adsorbate is in a box, at Γ with 0.01 eV of smearing. The DFT code's cutoffs are the middle of a smooth edge, and its single points have its search for lower electronic states. The slab's runs have no spin.", "slab": "The slab was cut from the bulk crystal, with 4 atomic layers. The lowest 2 are held at the bulk's places. Its cell has 64 Cu, and one adsorbate on one side, which is 1.14 per nm².", "search": "The learned potential PET-MAD with D3 and another learned potential proposed poses from 208 starts and 24 further moves. DFT took a few steps in 6 trials, and went on to relax 2. The search was for the whole molecule, and didn't look for its reactions, whose products may lie much lower. Starts were put in contact, so a barrier may lie between the gas and a structure here.", "known_errors": "Against 21 measured energies of atoms, CH₃, CO and NO on late transition metals, most at a higher coverage than ours, r²SCAN+rVV10 failed our check. It missed them by 0.55 eV on average (23% of their mean), always binding too strongly, and changes between like cases by 0.14 eV (38%). The other methods' errors in the energies were 20% in rev-vdW-DF2, 8% in vdW-DF2 and 8% in RPBE. For CO and NO alone r²SCAN+rVV10's error was 51%, and it put CO on another site on 4 of 5 metals where it is measured on top. None of those adsorbates had Br. Against the RPA on its own structures, on Cu, Ru, Mo and TiN, r²SCAN+rVV10 bound molecules more strongly by 0.42 eV on average (44%, in 38 cases), and atoms and radicals by 0.45 eV (12%, in 17). rev-vdW-DF2 did so by 21% and 13%. In 70 random cases, two searches that were at least as thorough as this one differed by over 0.05 eV in five (by up to 1.2 eV, or about 50%), and in a sixth only one of them found a minimum with the molecule whole. So a lower structure is missed in a few per cent or more. In 25 cases, 1.3 to 2 times the area moved the energy by 0.02 eV on average (1%), and 0.19 at most. On ten metallic faces two more held layers moved CO's and O's energies by 0.06 eV on average (2%), and by 0.13 at most.", "outcome": "No start stayed whole when DFT relaxed it, even one that began with no bond to the surface, so there is no value for the whole adsorbate. The rest is for the lowest product of those starts or of the same at other sites, which needn't be the lowest that there is.", "energy_of_that_product_eV": {"r²SCAN+rVV10": -4.33, "rev-vdW-DF2": -3.71, "vdW-DF2": -3.11, "RPBE": -2.95}, "agreement": "The 4 functionals agree on the sign. They span 1.38 eV, or 32% of r²SCAN+rVV10's value.", "in_r²SCAN+rVV10": {"geometry": {"about": "A bond here is a distance within 0.4 Å of the sum of two covalent radii, or 0.3 Å with H.", "binding": "It is split into 2 × Br (bonded to the surface's Cu). Within the adsorbate 1 Br–Br bond opened.", "bonds_to_the_surface": {"adsorbate Br to surface Cu": {"ang": [2.48, 2.48, 2.49, 2.49, 2.51, 2.52], "bond_index_ICOBI": [0.18, 0.18, 0.17, 0.17, 0.17, 0.17]}}, "height_of_its_lowest_Br_over_the_outermost_Cu_ang": 2.03, "largest_move_in_the_slab_but_for_H_ang": {"Cu": 0.07}, "shortest_distance_to_its_periodic_images_ang": 6.25}, "rVV10's_term_within_the_whole_eV": -0.38, "bader_charges_e": {"net_on_the_adsorbate's_atoms": -0.89, "at_its_closest_bonds_before_and_after": {"adsorbate Br": [0.0, -0.44], "surface Cu": [-0.03, 0.11]}}, "dipole_of_the_free_adsorbate_debye": 0.0, "work_function_clean_and_covered_eV": [4.93, 4.96], "d_band_centre_of_the_clean_site_from_the_fermi_level_eV": {"Cu": -2.6}, "structure": {"about": "In Å, from the slab's nearest atom, with z along the outward normal.", "cell_ang": [[10.07, 0.0, 0.0], [-5.035, 8.721, 0.0], [0.0, 0.0, 23.0]], "adsorbate": ["Br 1.28 -0.71 2.00", "Br 3.84 -3.69 2.01"], "nearest_atoms_of_the_slab": ["Cu 0.00 0.00 0.00", "Cu 5.12 -4.41 0.01", "Cu 2.60 0.00 0.01", "Cu 2.54 -4.42 0.01", "Cu 1.27 -2.23 0.00", "Cu 3.86 -2.19 -0.01", "Cu 1.32 2.17 -0.06", "Cu 3.81 -6.58 -0.06", "Cu 6.37 -2.19 -0.04", "Cu -1.24 -2.22 -0.05"]}}, "as_the_other_functionals_relaxed_it": {"rev-vdW-DF2": {"lattice_longer_by_percent": 1.3, "bond_from_its_Br_to_Cu_ang": 2.51}, "vdW-DF2": {"lattice_longer_by_percent": 5.4, "bond_from_its_Br_to_Cu_ang": 2.62}, "RPBE": {"lattice_longer_by_percent": 3.2, "bond_from_its_Br_to_Cu_ang": 2.54}}, "orbital_levels_from_the_vacuum_eV": {"about": "An empty level within 1.2 eV of the vacuum is left out.", "r²SCAN+rVV10": {"free_adsorbate": {"highest_filled": -7.11, "lowest_empty": -4.46}}}, "runs_below": "They are those on the slab with its adsorbate, and any that ran out of memory. The references' had like inputs, and are left out with their warnings. The first steps were stopped after six on purpose, which the DFT code can call a failure.", "run_times": ["relaxations with a learned potential, and not DFT (66 atoms): 15 s on one shared H100.", "search for poses with the learned potential PET-MAD-S 1.6.0 and D3 (66 atoms): 542 s on 16 vCPUs (AMD EPYC).", "r²SCAN+rVV10 first steps from several poses in the DFT code, 2 runs (66 atoms): 267 to 299 s each on 8 vCPUs (AMD EPYC).", "r²SCAN+rVV10 relaxation (66 atoms): 270 s on 8 vCPUs (AMD EPYC).", "r²SCAN+rVV10 single point (66 atoms): 747 s on 8 vCPUs (AMD EPYC).", "rev-vdW-DF2 relaxation (66 atoms): 57 s on 8 vCPUs (AMD EPYC).", "rev-vdW-DF2 single point (66 atoms): 75 s on 16 vCPUs (AMD EPYC).", "vdW-DF2 relaxation (66 atoms): 105 s on 8 vCPUs (AMD EPYC).", "vdW-DF2 single point (66 atoms): 133 s on 16 vCPUs (Intel Xeon).", "RPBE relaxation (66 atoms): 59 s on 8 vCPUs (AMD EPYC).", "RPBE single point (66 atoms): 71 s on 16 vCPUs (AMD EPYC)."]}